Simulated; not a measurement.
{"film": "porous organosilicate glass (SiCOH) with two methyl groups to three Si", "guest": "Nb", "method": "Plane-wave PAW DFT in our DFT code, at Γ, in fixed periodic cells with one added atom of the guest. Many starts were proposed by a learned potential, and r²SCAN found every structure here, with a cutoff of 330 eV, coarse grids and a held total spin. Energies are single points at those structures, with a free spin and the program's search for lower electronic states, in r²SCAN, r²SCAN+rVV10 and PBEsol at 570 eV, and in HSE06 and DD-PBE0 at 510 eV. (The cutoffs are smooth, and the program's warnings quote their upper ends, 10% higher.) Another method may prefer another site, spin or path than r²SCAN's. DD-PBE0 is PBE0 with 1/ε∞ of exact exchange, here 0.54. A full shell with a wide gap was tested for a magnetic state only in r²SCAN. There is no spin–orbit coupling, and no thermal or zero-point term. A cell's highest filled and lowest empty Kohn–Sham levels are given where they lie at the guest, shifted for its images, which can put them outside the gap.", "cells": "The film is modelled by 5 periodic cells, with no surface, which were chosen from 12 for a low energy and a wide gap. Each was built from chosen groups, with no dangling bond, by Wooten, Winer and Weaire's bond switching on our own rough springs, at a chosen 1.12 g/cm³ and around a pore about 1 nm wide, so its chemistry is assumed, and a deposited film has more defects. The learned potential PET-MAD-S 1.6 then relaxed each, with or without a brief anneal, and kept whichever of 50 or more local disturbances lowered it, and r²SCAN+rVV10 relaxed it to zero stress. This record uses 3 of them.", "check_against_measurements": "We found no measured energy of solution or charge level to check these against. Ten ions' bonds in silica, two silicate glasses and As₂Se₃ were a mean of 3.7% from those in X-ray absorption, and mostly too long, which missed our mark of 3%. The measured ions have compensating charges nearby, which these lack, and six are in a glass of another composition.", "known_errors": "Cells scatter by a median 0.14 eV, and in 10 trials another seed's first search moved the stablest energy by a mean of 0.15 eV (each about 6% of a typical one), and at worst by 0.65 eV. In cells four times as large, 9 energies at charge +1 moved by a mean of 0.02 eV (about 1%), 16 at +2 by 0.10 eV (2%), and 10 at higher charges by 0.25 eV (5%), and at worst by 0.53 eV. About a tenth of charged sites have a potential that is centred away from the guest, and can be further off. VASP's r²SCAN, at the same structures, differed from 21 energies of solution by a mean of 0.04 eV (1.5%). A search twice as hard found a site over 0.1 eV lower for 16 of 81 charges, and ended that much higher for 3. Real films have rarer and deeper sites, and other defects, than a few small cells do, and their density may differ.", "film_alone": {"atoms_in_a_cell": {"Si": 27, "C": 18, "O": 45, "H": 54}, "density_g_per_cm3": 1.29, "r²SCAN_permittivity_at_Γ_as_a_median_of_three_cells": {"static": 2.59, "optical": 1.85}, "gap_at_Γ_eV": {"r²SCAN": 6.39, "r²SCAN+rVV10": 6.26, "PBEsol": 5.65, "HSE06": 7.02, "DD-PBE0": 10.24}}, "definitions": "An energy of solution is that of moving one atom from its own crystal (bcc Nb, relaxed in each semilocal method on a dense mesh), or from the vacuum, to the lowest site found in a cell. Any electrons go to or from the middle of that method's gap. A real contact sets another Fermi level, and each eV higher adds the charge × 1 eV, so a negative energy needn't mean that the metal dissolves. A charge is the whole cell's, and needn't be the guest's oxidation state. Its images are corrected by Kumagai and Oba's scheme. Charges from 0 to +2 were tried. A learned potential relaxed over 100 starts in a cell, in its voids and its bonds, and at each charge r²SCAN relaxed the lowest few and some others. The guest replaces no atom, so a slow reaction with the film could end lower. A charge has values only if r²SCAN leaves no loose electron, hole or spin in the film in at least half of the cells, though the film's own bonds may take up or give a pair of electrons. A level under 0 or over the gap lies in a band. Two of the film's atoms count as bonded up to 0.33 Å over their covalent radii's sum, unless both are Si, Ge, B or P and they share two or more N, O or C neighbours. A bond is listed as broken or made only if their distance also changes by over 0.5 Å, and a metal's contacts with metals, Si or Ge aren't listed.", "stablest_charge_at_mid-gap": {"r²SCAN": "+1", "r²SCAN+rVV10": "+1", "PBEsol": "+1", "HSE06": "+1", "DD-PBE0": "+2"}, "its_mean_energy_of_solution_eV": {"from_its_crystal": {"r²SCAN": 3.72, "r²SCAN+rVV10": 3.71, "PBEsol": 4.12}, "from_the_free_atom": {"r²SCAN": -2.7, "r²SCAN+rVV10": -3.05, "PBEsol": -3.58, "HSE06": -2.84, "DD-PBE0": -3.21}}, "references'_moments_μB": {"the_free_atom": 5.0}, "mean_charge_levels_over_the_valence_edge_eV": {"r²SCAN": {"+2/+1": 1.96, "+1/0": 3.52}, "r²SCAN+rVV10": {"+2/+1": 2.02, "+1/0": 3.55}, "PBEsol": {"+2/+1": 1.52, "+1/0": 3.28}, "HSE06": {"+2/+1": 2.78, "+1/0": 4.24}, "DD-PBE0": {"+2/+1": 5.34, "+1/0": 6.51}}, "methods_agree_on": {"the_stablest_charge": false, "the_sign_from_its_crystal": true, "the_sign_from_the_free_atom": true}, "by_charge": {"0": {"mean_from_its_crystal_eV": {"r²SCAN": 4.04, "r²SCAN+rVV10": 4.13, "PBEsol": 4.58}, "mean_from_the_free_atom_eV": {"r²SCAN": -2.38, "r²SCAN+rVV10": -2.63, "PBEsol": -3.12, "HSE06": -2.11, "DD-PBE0": -1.61}, "r²SCAN_lowest_sites": {"cell 1": {"from_its_crystal_eV": 4.38, "film's_bonds_changed": {"broken": {"C–H": 2}}, "neighbours_Å": "H 1.78, H 1.78, C 1.93, O 2.29, O 2.48", "guest's_Bader_charge_e": 1.74, "cell's_moment_μB": 1.0, "guest's_Hirshfeld_moment_μB": 0.94, "highest_filled_level": {"over_the_film's_valence_edge_eV": 4.03, "share_on_the_guest": 0.68}, "lowest_empty_level": {"over_the_film's_valence_edge_eV": 6.07, "share_on_the_guest": 0.56}, "atoms_within_3.6_Å_of_the_guest_xyz": "H -1.22 1.09 -0.69; H 0.94 1.32 0.73; C 0.72 -0.64 -1.68; O -1.73 -1.11 1.00; O 0.37 -0.90 2.28; H 0.15 -1.44 -2.17; Si -1.15 -1.49 2.52; Si 2.28 -0.14 -2.39; O 2.94 1.07 -1.51; Si -3.19 -1.43 0.23; H -0.05 2.67 2.28"}, "cell 2": {"from_its_crystal_eV": 3.65, "film's_bonds_changed": {"broken": {"Si–O": 1, "C–H": 2}, "made": {"Si–H": 1}}, "neighbours_Å": "H 1.77, O 1.89, C 2.16, C 2.17, O 2.72", "guest's_Bader_charge_e": 2.03, "cell's_moment_μB": 1.0, "guest's_Hirshfeld_moment_μB": 0.88, "highest_filled_level": {"over_the_film's_valence_edge_eV": 3.37, "share_on_the_guest": 0.69}, "lowest_empty_level": {"over_the_film's_valence_edge_eV": 4.68, "share_on_the_guest": 0.66}, "atoms_within_3.6_Å_of_the_guest_xyz": "H -0.35 1.72 -0.18; O 1.73 0.27 0.70; C -0.42 -0.31 -2.10; C -1.59 -0.75 1.28; H 0.58 -0.14 -2.52; H -2.38 -0.92 0.53; H -1.05 0.53 -2.42; O 0.55 -2.42 1.09; H -1.99 -0.08 2.04; Si -0.89 -2.30 1.93; Si 3.25 -0.32 0.86; Si -1.12 -1.86 -2.78"}, "cell 3": {"from_its_crystal_eV": 4.11, "film's_bonds_changed": {"broken": {"Si–O": 1}}, "neighbours_Å": "O 1.96, O 2.36, Si 2.52, O 2.61", "guest's_Bader_charge_e": 1.17, "cell's_moment_μB": 3.0, "guest's_Hirshfeld_moment_μB": 2.42, "highest_filled_level": {"over_the_film's_valence_edge_eV": 3.73, "share_on_the_guest": 0.73}, "lowest_empty_level": {"over_the_film's_valence_edge_eV": 5.94, "share_on_the_guest": 0.71}, "atoms_within_3.6_Å_of_the_guest_xyz": "O 1.31 -0.21 -1.44; O -2.23 -0.63 0.42; Si 0.40 -1.82 1.70; O -0.63 0.99 2.34; H 0.42 2.65 0.33; Si -3.09 0.70 -0.03; Si 2.64 -1.13 -1.45; O -2.77 0.96 -1.57; O -2.56 1.94 0.88; O -1.08 -2.61 1.79; Si -2.51 -2.05 1.31; O 0.60 -1.19 3.25; Si 0.33 0.38 3.54"}}}, "+1": {"mean_from_its_crystal_eV": {"r²SCAN": 3.72, "r²SCAN+rVV10": 3.71, "PBEsol": 4.12}, "mean_from_the_free_atom_eV": {"r²SCAN": -2.7, "r²SCAN+rVV10": -3.05, "PBEsol": -3.58, "HSE06": -2.84, "DD-PBE0": -2.99}, "r²SCAN_lowest_sites": {"cell 1": {"from_its_crystal_eV": 3.51, "charge_correction_in_that_eV": 0.51, "film's_bonds_changed": {"broken": {"C–H": 1}}, "neighbours_Å": "H 1.78, C 2.16, O 2.29, O 2.30, O 2.33, O 2.56", "guest's_Bader_charge_e": 1.74, "cell's_moment_μB": 2.0, "guest's_Hirshfeld_moment_μB": 1.68, "highest_filled_level": {"over_the_film's_valence_edge_eV": 2.21, "share_on_the_guest": 0.71}, "lowest_empty_level": {"over_the_film's_valence_edge_eV": 3.77, "share_on_the_guest": 0.6}, "atoms_within_3.6_Å_of_the_guest_xyz": "H -1.01 -0.73 1.28; C 0.27 2.04 0.66; O 1.33 -1.62 -0.92; O -1.41 0.02 -1.81; O 1.76 -0.75 1.33; H -0.70 1.91 1.21; O 0.92 0.83 -2.24; H 1.03 2.14 1.44; Si -0.27 0.03 -3.02; Si 2.61 -1.57 0.15; Si 0.76 -2.58 -2.16; H -3.35 -0.98 0.43; Si -3.07 0.25 -1.69; Si 1.61 -1.16 2.93; Si 0.12 3.52 -0.42; O 0.18 -1.51 -3.23"}, "cell 2": {"from_its_crystal_eV": 3.78, "charge_correction_in_that_eV": 0.54, "film's_bonds_changed": {"broken": {"Si–O": 1, "C–H": 2}, "made": {"Si–H": 1}}, "neighbours_Å": "H 1.71, O 1.83, C 2.17, C 2.18, O 2.25, O 2.38", "guest's_Bader_charge_e": 2.28, "cell's_moment_μB": 0, "highest_filled_level": {"over_the_film's_valence_edge_eV": -0.34, "share_on_the_guest": 0.24}, "lowest_empty_level": {"over_the_film's_valence_edge_eV": 2.81, "share_on_the_guest": 0.63}, "atoms_within_3.6_Å_of_the_guest_xyz": "H -0.91 1.45 -0.10; O 1.57 0.78 0.52; C -0.17 0.62 -2.07; C -1.41 0.11 1.66; O -0.81 -1.77 -1.11; O 0.53 -1.70 1.57; H 0.89 0.62 -2.36; H -1.25 1.05 2.21; H -2.43 0.11 1.29; Si -1.00 -0.90 -2.58; H -0.64 1.54 -2.39; Si -0.80 -1.35 2.56; Si 3.08 0.61 1.21"}, "cell 3": {"from_its_crystal_eV": 3.87, "charge_correction_in_that_eV": 0.51, "film's_bonds_changed": {"broken": {"C–H": 1}}, "neighbours_Å": "H 1.76, C 2.16, O 2.18, O 2.21, O 2.56", "guest's_Bader_charge_e": 1.7, "cell's_moment_μB": 2.0, "guest's_Hirshfeld_moment_μB": 1.69, "highest_filled_level": {"over_the_film's_valence_edge_eV": 1.8, "share_on_the_guest": 0.7}, "lowest_empty_level": {"over_the_film's_valence_edge_eV": 3.71, "share_on_the_guest": 0.68}, "atoms_within_3.6_Å_of_the_guest_xyz": "H -0.10 -0.21 -1.74; C 0.76 1.99 0.32; O -2.11 0.05 0.54; O 1.15 -1.89 0.14; O -0.55 0.08 2.50; H 0.08 2.68 -0.20; H 0.80 2.26 1.39; Si -2.11 0.46 2.19; O 3.12 0.64 -0.02; Si 2.41 2.04 -0.48; Si 0.55 -2.93 1.32; H -0.93 1.78 -2.67; Si -3.34 -0.70 -0.37; O -0.96 -3.21 0.90; Si 2.40 -2.32 -0.98; H 2.32 -0.47 -2.60"}}}, "+2": {"mean_from_its_crystal_eV": {"r²SCAN": 4.95, "r²SCAN+rVV10": 4.81, "PBEsol": 5.43}, "mean_from_the_free_atom_eV": {"r²SCAN": -1.47, "r²SCAN+rVV10": -1.95, "PBEsol": -2.28, "HSE06": -2.11, "DD-PBE0": -3.21}, "r²SCAN_lowest_sites": {"cell 1": {"from_its_crystal_eV": 4.62, "charge_correction_in_that_eV": 2.08, "film's_bonds_changed": "none", "neighbours_Å": "H 2.17, O 2.26, O 2.27, O 2.29, O 2.36, O 2.39, H 2.52", "guest's_Bader_charge_e": 1.55, "cell's_moment_μB": 3.0, "guest's_Hirshfeld_moment_μB": 2.46, "highest_filled_level": {"over_the_film's_valence_edge_eV": 0.28, "share_on_the_guest": 0.72}, "lowest_empty_level": {"over_the_film's_valence_edge_eV": 2.97, "share_on_the_guest": 0.68}, "atoms_within_3.6_Å_of_the_guest_xyz": "H 0.76 1.89 -0.75; O -1.82 1.07 0.81; O -0.75 -1.18 -1.79; O -0.02 -1.88 1.31; O 1.44 -1.74 -0.71; O 0.22 1.02 2.15; H 0.10 1.06 -2.29; C 0.54 1.95 -1.84; Si 1.47 -2.41 0.81; Si -1.41 0.87 2.43; Si 0.54 -2.21 -2.05; O -2.98 0.06 -1.31; Si -2.43 -1.37 -1.85; O -1.68 -0.66 2.87; H -0.16 2.78 -1.96; Si -3.31 0.90 0.04; Si -1.19 -2.17 2.49; O 2.57 -1.68 1.71; O 2.78 0.94 1.99"}, "cell 2": {"from_its_crystal_eV": 4.75, "charge_correction_in_that_eV": 2.07, "film's_bonds_changed": "none", "neighbours_Å": "O 2.28, O 2.29, O 2.29, O 2.30, O 2.35, O 2.38", "guest's_Bader_charge_e": 1.54, "cell's_moment_μB": 3.0, "guest's_Hirshfeld_moment_μB": 2.43, "highest_filled_level": {"over_the_film's_valence_edge_eV": 0.41, "share_on_the_guest": 0.77}, "lowest_empty_level": {"over_the_film's_valence_edge_eV": 2.99, "share_on_the_guest": 0.67}, "atoms_within_3.6_Å_of_the_guest_xyz": "O -1.12 -1.87 0.67; O -1.37 1.16 -1.42; O 1.42 1.72 -0.52; O 0.46 1.42 1.75; O 0.89 -1.05 1.91; O -0.36 -0.97 -2.15; Si -0.66 0.53 -2.77; Si 0.13 -2.50 1.58; Si 0.56 0.24 2.93; Si 1.37 2.55 0.91; O -3.05 -0.31 -0.04; Si 2.06 1.34 -2.01; Si -2.89 1.17 -0.68; O 2.65 -0.14 -1.86; O 0.76 1.28 -2.99; Si -2.79 -1.80 0.52; H -2.04 2.35 1.30; O 1.13 -3.29 0.61"}, "cell 3": {"from_its_crystal_eV": 5.48, "charge_correction_in_that_eV": 2.03, "film's_bonds_changed": "none", "neighbours_Å": "O 2.20, O 2.22, O 2.24, O 2.28, O 2.29", "guest's_Bader_charge_e": 1.5, "cell's_moment_μB": 3.0, "guest's_Hirshfeld_moment_μB": 2.51, "highest_filled_level": {"over_the_film's_valence_edge_eV": 0.06, "share_on_the_guest": 0.76}, "lowest_empty_level": {"over_the_film's_valence_edge_eV": 2.11, "share_on_the_guest": 0.7}, "atoms_within_3.6_Å_of_the_guest_xyz": "O 1.93 0.58 0.89; O -1.04 0.84 -1.77; O -1.65 -0.50 1.42; O 1.41 0.98 -1.50; O 0.64 -1.35 1.74; Si 0.33 0.91 -2.76; Si -0.89 -1.72 2.26; Si 2.61 1.40 -0.42; Si 2.09 -0.60 2.09; Si -2.57 0.92 1.49; O -1.49 2.08 1.84; O -2.99 1.10 -0.06; Si -2.53 1.66 -1.52; H 0.34 -1.51 -3.19"}}}}, "doubts": ["The cells are too small for a higher charge, which may be stabler.", "Some of these results are doubtful; see the notes after them."], "notes_on_the_results": {"doubts": ["At charge +1, the cells' sites rank quite differently in PBEsol and DD-PBE0 than in r²SCAN, so the mean there is probably too high, and its levels unsure."]}, "run_times": ["the guest's starting places, by geometry alone, 3 runs: 13 to 14 s each on 4 vCPUs (AMD EPYC 9755).", "relaxations with a learned potential, and not DFT, 18 runs (145 atoms): 5 to 35 s each on one shared H100.", "relaxations at each charge, in r²SCAN at the searches' cutoff, in our DFT code, 3 runs (145 atoms): 244 to 305 s each on one H100.", "single points in r²SCAN, then r²SCAN+rVV10, then PBEsol, with the search for lower states, in our DFT code, 12 runs (144 to 145 atoms): 53 to 619 s each on 8 vCPUs (AMD EPYC, AMD EPYC 9755).", "single points in HSE06, then DD-PBE0, with the search for lower states, in our DFT code, 3 runs (144 atoms): 16 to 21 s each on one H200.", "single points in HSE06, then DD-PBE0, with the search for lower states, in our DFT code, 9 runs (145 atoms): 35 to 71 s each on one H100.", "relaxations of the film with the guest taken out, in r²SCAN at the searches' cutoff, in our DFT code, 3 runs (144 atoms): 368 to 601 s each on 4 vCPUs (AMD EPYC 9755).", "single points in r²SCAN, with the search for lower states, in our DFT code, 2 runs (144 atoms): 86 to 209 s each on 8 vCPUs (AMD EPYC 9755).", "relaxations at each charge, in r²SCAN at the searches' cutoff, in our DFT code (145 atoms): 1,469 s on 4 vCPUs (AMD EPYC 9755).", "the free atom in r²SCAN, in our DFT code (1 atoms): 62 s on 8 vCPUs (AMD EPYC).", "the free atom in r²SCAN+rVV10, in our DFT code (1 atoms): 88 s on 8 vCPUs (AMD EPYC).", "the free atom in PBEsol, in our DFT code (1 atoms): 135 s on 8 vCPUs (AMD EPYC).", "the free atom in HSE06, in our DFT code (1 atoms): 79 s on 8 vCPUs (AMD EPYC).", "the free atom in DD-PBE0, in our DFT code (1 atoms): 180 s on 8 vCPUs (AMD EPYC 9755).", "the guest's own crystal, relaxed in r²SCAN, in our DFT code (1 atoms): 11 s on 8 vCPUs (AMD EPYC).", "the guest's own crystal, relaxed in r²SCAN+rVV10, in our DFT code (1 atoms): 13 s on 8 vCPUs (AMD EPYC).", "the guest's own crystal, relaxed in PBEsol, in our DFT code (1 atoms): 10 s on 8 vCPUs (AMD EPYC)."]}